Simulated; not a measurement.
{"formula": "Sr2ScGaO5", "space_group": "Ima2", "property": "lattice thermal conductivity", "of": {"temperature_K": 300}, "method": {"name": "the phonons' Boltzmann equation with three-phonon, four-phonon and isotope scattering, and wave-like tunnelling between branches, on forces from r²SCAN", "program": "The DFT code, phono3py 4.13 and FourPhonon 1.3, with our own scripts for the force constants", "known_error": "In our test of r²SCAN near 300 K on 44 crystals that are bonded in three dimensions, it lay typically 13% above single crystals' measured values and 50% above polycrystals', and one in ten was off by a factor of 2."}, "notes": ["The crystal is taken as perfectly ordered, and any mixing of its elements on one kind of site, as in a solid solution, would usually lower the conductivity, and greatly if their masses differ widely.", "The conductivity is a mean over directions, for the perfect lattice as it is at 0 K, whether or not that survives to this temperature.", "The force constants were fitted to the forces in 78 randomly displaced supercells, with Born charges found by perturbation theory with r²SCAN.", "The strongest bonds set the cubic forces' share, which says little of a loosely held atom.", "The carriers' medians are weighted by the heat that each mode carries, and that of the free path needn't be the product of the other two. These medians follow whichever modes still carry the heat, so more scattering can raise them.", "Branches are counted from the lowest at each wavevector.", "The phonons' mesh has 378 wavevectors, and a listed mode's share of the heat is that of all its equivalent wavevectors together. The modes nearest Γ also stand for the longer waves that the mesh misses, so their shares, and those of the lowest frequencies, depend on the mesh.", "Tunnelling between branches is in the conductivity, and is left out of the shares of the heat and of the medians.", "The grains' walls are taken to scatter every phonon. The values by axis within one grain have the bulk crystal's tunnelling.", "Wavevectors q are in the reciprocal axes of the conventional cell. After ≡ comes the shortest equivalent one.", "The remaining notes are on the crystal's structure and ground state.", "The gap in r²SCAN is typically 20 to 30% too narrow, by our tests."], "structure": {"cell": {"a": 15.112, "b": 5.925, "c": 5.697}, "sites": [["Sr", "8c", 0.1116, 0.0205, 0], ["Sc", "4a", 0, 0, 0.4937], ["Ga", "4b", 0.25, 0.5722, 0.0238], ["O", "4b", 0.25, 0.6592, 0.3447], ["O", "8c", 0.012, 0.7465, 0.2459], ["O", "8c", 0.1441, 0.0663, 0.4721]], "relaxed_in": "r²SCAN", "starting_structure": "a calculated one from the Materials Project"}, "values": {"conductivity_W_per_m_K": 3.1, "conductivity_by_axis_W_per_m_K": {"a": 3.1, "b": 3.1, "c": 3.1}, "isotopically_pure_conductivity_W_per_m_K": 3.1, "conductivity_in_100_nm_grains_W_per_m_K": 2.4, "conductivity_by_axis_within_one_100_nm_grain_W_per_m_K": {"a": 2.4, "b": 2.4, "c": 2.4}, "frequency_below_which_heat_is_carried_in_100_nm_grains_cm-1": {"50%": 69, "90%": 368}, "percent_of_heat_by_the_lowest_three_branches_in_100_nm_grains": 58, "lattice_thermal_diffusivity_mm2_per_s": 1.3, "isochoric_heat_capacity_MJ_per_m3_K": 2.37, "heat_carriers": {"median_free_path_nm": 31, "median_speed_km_per_s": 3.0, "median_lifetime_ps": 8.1, "percent_of_heat_capacity_that_carries_half_the_heat": 0.47}, "frequency_below_which_heat_is_carried_cm-1": {"50%": 57, "90%": 334}, "percent_of_heat_by_frequency_cm-1": {"0 to 50": 40, "50 to 100": 31, "100 to 150": 7, "150 to 200": 4, "200 to 250": 3, "250 to 300": 3, "300 to 350": 4, "350 to 400": 4, "over 400": 5}, "percent_of_heat_by_branch": {"1": 20, "2": 29, "3": 20, "4": 1, "5": 1, "6": 1, "7 to 54": 29}, "modes_that_carry_the_most_heat": [{"branch": 2, "at": "q = (1/3, 0, 0)", "equivalent_wavevectors": 2, "frequency_cm-1": 27, "speed_km_per_s": 3.5, "lifetime_ps": 44, "percent_of_heat": 3.5}, {"branch": 3, "at": "q = (0, 0, 1/9)", "equivalent_wavevectors": 2, "frequency_cm-1": 43, "speed_km_per_s": 6.3, "lifetime_ps": 16, "percent_of_heat": 3.5}, {"branch": 3, "at": "q = (0, 1/7, 0)", "equivalent_wavevectors": 2, "frequency_cm-1": 52, "speed_km_per_s": 5.8, "lifetime_ps": 14, "percent_of_heat": 3.4}, {"branch": 3, "at": "q = (0, 1/7, 1/9)", "equivalent_wavevectors": 4, "frequency_cm-1": 66, "speed_km_per_s": 5.6, "lifetime_ps": 9.1, "percent_of_heat": 3.1}, {"branch": 2, "at": "q = (1/3, 0, 1/9)", "equivalent_wavevectors": 4, "frequency_cm-1": 36, "speed_km_per_s": 3.5, "lifetime_ps": 23, "percent_of_heat": 3.0}, {"branch": 2, "at": "q = (1/3, 1/7, 1/9)", "equivalent_wavevectors": 8, "frequency_cm-1": 45, "speed_km_per_s": 3.3, "lifetime_ps": 14, "percent_of_heat": 3.0}, {"branch": 2, "at": "q = (0, 0, 1/9)", "equivalent_wavevectors": 2, "frequency_cm-1": 24, "speed_km_per_s": 3.6, "lifetime_ps": 40, "percent_of_heat": 2.7}, {"branch": 3, "at": "q = (1/3, 0, 0)", "equivalent_wavevectors": 2, "frequency_cm-1": 46, "speed_km_per_s": 6.0, "lifetime_ps": 12, "percent_of_heat": 2.7}], "heat_capacity_weighted_anharmonic_linewidth_percent_of_frequency": 3.3, "cubic_forces_at_classical_thermal_displacements_percent_of_harmonic": 17, "four_phonon_percent_of_heat_carrying_phonons_scattering": 11, "tunnelling_percent_of_conductivity": 19}, "ground_state": {"method": "r²SCAN", "program": "dft", "energy_above_hull_meV_per_atom": 0, "magnetic_order": "none"}, "notes_on_the_results": {"notes": ["The conductivity would be 11% higher without four-phonon scattering, and unchanged in the relaxation-time approximation.", "Our own correction for the longest sound waves, which phono3py's mesh samples poorly, gives 15% of the conductivity.", "Tunnelling isn't calculated again for the mean values without four-phonon scattering, with one isotope of each element and in grains, but is held at 0.59 W/(m K).", "By the fitted force constants, the lowest optical mode at Γ is 89 cm⁻¹, moving the atoms mostly along c, with 88% of its kinetic energy on Sr and 11% on O; and the lowest mode of the waves that double the cell, at the zone-boundary point q = (0, 0, 1) ≡ (1, 0, 0), is 52 cm⁻¹, moving the atoms mostly along c, with 75% of its kinetic energy on Sr, 13% on Sc and 11% on O.", "A separate calculation of its harmonic spectrum, by frozen waves, found no imaginary mode at its own wavevectors."]}, "run_times": {"this_property": ["Drawing of randomly displaced supercells: 2 s on 4 vCPUs (AMD EPYC).", "r²SCAN single point, 80 runs: from 7 s (54 atoms, 2 k-points) to 2.0 min (90 atoms, 6 k-points) on 4 vCPUs, summing to 42 min.", "r²SCAN single point, 2 runs: 16 s (90 atoms, 6 k-points) and 21 s (72 atoms, 4 k-points) on 16 vCPUs.", "r²SCAN DFPT permittivity and Born charges with their ground state (18 atoms, 32 k-points, further k-points of its own for the field's response): 38 s on 4 vCPUs (AMD EPYC 9R45).", "phono3py and FourPhonon, phonon Boltzmann transport with three-phonon scattering and randomly sampled four-phonon processes, after a fit of force constants to given forces (18 atoms, 378 three-phonon q-points): 5.4 min on 16 vCPUs (Intel Xeon).", "Together these used 4.5 vCPU-hours."]}}